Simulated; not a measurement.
{"formula": "KLi6TaO6", "space_group": "R-3m", "property": "Seebeck coefficient against doping and temperature", "of": {"carriers": "electrons"}, "method": {"name": "Boltzmann equation at a constant relaxation time, on r²SCAN's bands with spin–orbit coupling", "program": "The DFT code and BoltzTraP2 26.3.1", "known_error": "In our only tests with gaps over 1 eV in r²SCAN, on three oxides and TiCoSb, whose gaps reach 2.2 eV, it fell short of all 14 measured coefficients, typically by a third."}, "notes": ["BoltzTraP2 interpolated the bands from 64 k-points that symmetry leaves distinct, and misses further points near the edges by about 1 meV.", "Each mass is that of one parabolic band with as many electrons and the same conductivity or Seebeck coefficient.", "The values without an axis are for grains of all orientations side by side.", "While one sign of carrier conducts, the coefficient depends on how the relaxation time changes with energy, and not on its length. The second set of values has scattering in proportion to the density of states, which in doped crystals missed measurements by more, nearly always falling short, and sometimes had the wrong sign.", "Doping only moves the Fermi level in the static crystal's bands, which is crude at 10²¹ per cm³. Phonon drag and polarons are left out, and whether the crystal can be so doped or so heated isn't calculated.", "The remaining notes are on the crystal's structure and ground state.", "In a wide-gap oxide of Ti, V, Nb, Ta, Mo or W, the gap in r²SCAN is typically 0 to 15% below the measured edge of absorption, by our tests."], "caution": "Some of these results are doubtful; see the notes after them.", "structure": {"cell": {"a": 8.191, "c": 7.188}, "sites": [["K", "3a", 0, 0, 0], ["Li", "18g", 0.3441, 0, 0.5], ["Ta", "3b", 0, 0, 0.5], ["O", "18h", 0.1187, 0.8813, 0.6531]], "relaxed_in": "r²SCAN", "starting_structure": "a calculated one from the Materials Project"}, "values": {"net_doping_per_cm3": [1e+18, 1e+19, 1e+20, 1e+21], "seebeck_coefficient_microvolt_per_K": {"300 K": [-726, -528, -331, -144], "600 K": [-783, -585, -386, -187], "900 K": [-807, -609, -410, -209]}, "seebeck_coefficient_with_scattering_by_density_of_states_microvolt_per_K": {"300 K": [-656, -458, -262, -87], "600 K": [-742, -544, -346, -150], "900 K": [-780, -582, -383, -184]}, "seebeck_coefficient_by_axis_microvolt_per_K": {"a": {"300 K": [-722, -523, -327, -141], "600 K": [-783, -584, -386, -187], "900 K": [-807, -609, -410, -209]}, "c": {"300 K": [-733, -535, -338, -149], "600 K": [-784, -586, -388, -187], "900 K": [-807, -609, -410, -208]}}, "conductivity_over_relaxation_time_1e18_per_ohm_m_s": {"300 K": [0.0061, 0.061, 0.6, 5.0], "600 K": [0.0033, 0.033, 0.32, 2.9], "900 K": [0.002, 0.02, 0.2, 1.8]}, "conductivity_over_relaxation_time_by_axis_1e18_per_ohm_m_s": {"a": {"300 K": [0.0058, 0.058, 0.56, 4.6], "600 K": [0.003, 0.03, 0.3, 2.6], "900 K": [0.0019, 0.019, 0.19, 1.7]}, "c": {"300 K": [0.0069, 0.069, 0.68, 5.8], "600 K": [0.0038, 0.038, 0.37, 3.3], "900 K": [0.0024, 0.023, 0.23, 2.1]}}, "fermi_level_above_the_conduction_band_bottom_eV": {"300 K": [-0.16, -0.1, -0.04, 0.03], "600 K": [-0.39, -0.27, -0.15, -0.02], "900 K": [-0.63, -0.45, -0.27, -0.09]}, "conductivity_mass_in_electron_masses": {"300 K": [4.6, 4.6, 4.7, 5.6], "600 K": [8.6, 8.6, 8.7, 9.8], "900 K": [14, 14, 14, 15]}, "seebeck_mass_in_electron_masses": {"300 K": [6.0, 6.0, 6.0, 5.8], "600 K": [4.7, 4.7, 4.7, 4.3], "900 K": [3.8, 3.8, 3.8, 3.5]}, "highest_power_factor_over_relaxation_time_1e10_W_per_m_K2_s": {"300 K": 11, "600 K": 10, "900 K": 8.0}, "doping_at_that_power_factor_per_cm3": {"300 K": 6e+20, "600 K": 9e+20, "900 K": 1e+21}, "seebeck_coefficient_at_that_power_factor_microvolt_per_K": {"300 K": -180, "600 K": -200, "900 K": -209}, "gap_of_these_bands_eV": 4.94}, "ground_state": {"method": "r²SCAN", "program": "dft", "energy_above_hull_meV_per_atom": 0, "magnetic_order": "none"}, "notes_on_the_results": {"notes": ["The bands have a gap of 4.94 eV, against a gap of 5.03 eV without spin–orbit coupling.", "Within 0.3 eV of their bottom, the conduction bands have minima at the zone-boundary point k = (0.5, 0.5, 0) (3 valleys), at Γ (one valley, 0.23 eV higher) and at the zone-boundary point k = (0.5, 0.5, 0) (3 valleys, 0.30 eV higher). Here k is in the reciprocal axes of the conventional cell. Valleys with a barrier of under 15 meV between them count as one.", "The highest power factor is sought among the dopings of 10¹⁷ to 10²¹ per cm³ that give the coefficient the carriers' own sign, and leave the Fermi level within 0.5 eV of the gap. At 900 K it is still rising at one of those limits."]}, "run_times": {"this_property": ["r²SCAN+SOC single point with band energies, 2 runs (14 atoms, 80 k-points): 9 s (bands at 44 k-points) and 10 s (bands at 60 k-points) on 16 vCPUs (AMD EPYC).", "BoltzTraP2, band interpolation and Boltzmann transport (14 atoms, 11 bands, 64 irreducible k-points): 6 s on 4 vCPUs (Intel Xeon).", "BoltzTraP2, band interpolation and search for valleys (14 atoms, 11 bands, 64 irreducible k-points): 2 s on 4 vCPUs (Intel Xeon).", "Together these used 5.6 vCPU-minutes."]}}